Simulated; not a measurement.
{"formula": "TiO2", "space_group": "I4_1/amd", "property": "the optical frequencies, with the atoms that move in each", "method": {"name": "lattice dynamics at Γ, starting from the crystal as relaxed in B3LYP", "program": "our DFT code", "run_in": "B3LYP", "as_run": ["Our DFT code calculated the vibrations at Γ by perturbation theory in B3LYP, for the relaxed crystal."], "in_general": "The harmonic frequencies at the zone centre of the primitive cell are calculated in the ground state's own method and magnetic order, for a metal or an insulator. They leave out the longitudinal shift, anharmonicity and the rest of the zone, so they can't show that a crystal is stable. Against 15 or more crystals' measurements, r²SCAN's and HSE06's highest frequency was typically 2 or 3% off, more if soft. Our DFT code gives the force constants, or VASP the forces on displaced atoms, from which our own scripts take them. The scripts impose the crystal's symmetry and the acoustic sum rule, and find the modes."}, "notes": ["Our DFT code calculated the vibrations at Γ by perturbation theory in B3LYP, for the relaxed crystal."], "structure": {"origin_choice": 2, "cell": {"a": 3.781, "c": 9.708}, "sites": [["Ti", "4a", 0, 0.75, 0.125], ["O", "8e", 0, 0.25, 0.0805]], "relaxed_in": "B3LYP", "starting_structure": "a measured one from the Crystallography Open Database"}, "values": {"lowest_optical_vibration_at_Γ_in_cm⁻¹": 123, "highest_vibration_at_Γ_without_the_longitudinal_shift_in_cm⁻¹": 625}, "notes_on_the_results": {"notes": ["Optical vibrations at Γ in cm⁻¹, each with the element that has the largest share of its kinetic energy: 123 (×2, 100% Ti), 193 (×2, 100% O), 229 (×2, 60% O), 324 (60% O), 380 (93% Ti), 411 (×2, 100% O), 508 (93% O), 518 (100% O), 548 (100% O), 625 (×2, 100% O). In a polar crystal these are the transverse frequencies.", "Each element's frequency in cm⁻¹, if one of its atoms moved in every primitive cell, all in step, with the other atoms held, as a root mean square over sites and directions: Ti 211 and O 422. That leaves out the forces between an atom and its own copies, the nearest 3.8 Å away, so an atom that moved alone could be far faster. The root mean square of all the frequencies at Γ, with the three acoustic ones as zero, is 365 cm⁻¹."]}, "run_times": {"this_calculation": ["Our DFT code, B3LYP DFPT Γ-point phonons with their ground state (6 atoms, 243 k-points): 7.2 min on 16 vCPUs (Intel Xeon)."]}}